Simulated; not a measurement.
{"formula": "RhF3", "space_group": "Pnma", "property": "refractive index and optical absorption", "method": {"name": "r²SCAN by independent particles, moved to HSE06's gap, without excitons, local fields, phonons or spin–orbit coupling", "program": "dft"}, "notes": ["If this gap lies between the filled and the empty d levels of Rh, excitations within that shell can absorb light far below it.", "The onsets share the error of HSE06's gap. In our tests on 13 compounds of Ru, Rh or Os without moments, to which it gave under 2.3 eV, HSE06's gap was always wider than the measured one, by 0.35 eV on average.", "The remaining notes are on the crystal's structure and ground state.", "In our tests on compounds of Rh, Ir, Pd, Pt or Au with oxygen or a halogen, the gap in r²SCAN was typically 30 to 50% narrower than HSE06's, which may itself be too wide."], "caution": "Some of these results are doubtful; see the notes after them.", "values": {"refractive_index_at_long_wavelengths": 2.06, "electronic_permittivity": 4.23, "refractive_index_at_589_nm": 2.18, "refractive_index_at_589_nm_by_polarisation": {"along a": 2.21, "along b": 2.18, "along c": 2.16}, "birefringence_at_long_wavelengths": 0.036, "birefringence_at_589_nm": 0.045, "abbe_number": 9.6, "onset_of_direct_absorption_at_1_per_μm_eV": 3.13, "onset_above_band_gap_eV": 0.14, "onset_of_direct_absorption_at_10_per_μm_eV": 3.56, "direct_absorption_at_589_nm_per_μm": 0, "efficiency_of_an_ideal_solar_cell_0.5_μm_thick_by_direct_absorption_percent": 3.1}, "structure": {"cell": {"a": 5.337, "b": 7.332, "c": 4.942}, "sites": [["Rh", "4a", 0, 0, 0], ["F", "4c", 0.0468, 0.25, 0.1474], ["F", "8d", 0.1768, 0.0715, 0.6645]], "relaxed_in": "r²SCAN", "starting_structure": "a calculated one from the Alexandria database"}, "ground_state": {"method": "r²SCAN", "program": "dft", "energy_above_hull_meV_per_atom": 16, "magnetic_order": "none"}, "notes_on_the_results": {"notes": ["The shift to HSE06's gap, of 1.75 eV, is probably set by d or f levels. It would then be false for the other transitions, and this spectrum far from the real one.", "Every transition is moved up by 1.75 eV, which makes the least direct gap 3.07 eV, as in HSE06. The band gap in HSE06 is 2.99 eV, and without phonons nothing is absorbed between the two.", "The transition across r²SCAN's least direct gap, at Γ, is forbidden or nearly so: its Kane energy 2|p|²/m is under 0.01 eV. No transition at that point up to 3.0 eV higher has a mean Kane energy of 1 eV.", "The polarisations' onsets lie close together: their spread, from where one reaches 1 per μm to where all do, is 0.01 eV.", "Up to 10 eV, the mean ε₂, smoothed by 0.1 eV, has peaks of 7.6 at 4.2 eV and 6.2 at 8.9 eV.", "Sunlight (AM1.5G) offers 1.9 mA/cm² above the band gap of 2.99 eV, of which a film 500 nm thick on a mirror, with no reflection at its front, absorbs 1.3 by direct transitions. With only the radiative loss of a perfect absorber with that gap, a film's efficiency would be 3.1%. That is as uncertain as the absorption near the edge.", "The shift exceeds the gap that it corrects, so the strength of the absorption near the edge is uncertain.", "The remaining notes are on the crystal's structure and ground state.", "The crystal lies 16 meV per atom above another structure of this formula, a measured one (COD 2310599) in space group R-3c."], "on_the_method": {"known_error": "In our test on pyrite, in which so large a shift was set by d levels, this method put the edge of absorption over 1 eV too high."}}, "run_times": {"this_property": ["HSE06 single point with band energies (16 atoms, 90 k-points, bands at 8 k-points): 27 s on 16 vCPUs (AMD EPYC).", "r²SCAN single point with independent-particle optics (16 atoms, 90 k-points, 45-point k-mesh for the optics, 141 bands, k·p interpolation between the k-points): 62 s on 4 vCPUs (AMD EPYC).", "r²SCAN single point with independent-particle optics (16 atoms, 90 k-points, 1 k-point for the optics, 41 empty bands): 19 s on 4 vCPUs (AMD EPYC).", "Together these used 13 vCPU-minutes."]}}